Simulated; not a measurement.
{"material": "amorphous Sn₅₈In₃₁Ge₁₁ oxide", "family": "amorphous oxide semiconductors", "design": {"base": "Sn", "second": "In", "second_percent": 31, "third": "Ge", "third_percent": 11, "fourth": null, "fourth_percent": 0}, "nominal_atomic_percent": {"Ge": 3.87, "In": 10.9, "O": 64.85, "Sn": 20.39}, "method": "One cell of this glass, which learned potentials quenched from the melt and DFT then relaxed. One cell's values scatter about the glass's. Springs kept the hot anions from pairing. So fast a quench leaves more disorder than a real glass has, and the composition may really crystallise or unmix. VASP then calculated the cells in r²SCAN+rVV10 at one k-point, without spin. A cell counts as relaxed if no force is over 0.15 eV/Å. A learned potential proposes how the ions follow a strain or a field, and directions in which it slides are pinned. That can leave one cell's modulus a fifth too high. The moduli are Voigt's averages, an upper bound. Neighbours are counted within 1.32 times the cation's usual distance to its three nearest anions, and their means are over the cations. The mean bond length averages each kind of bond's median. The formation energy is from the elements' crystals and molecules, whose runs had their own cutoff and k-meshes, with no correction. The electrons' responses are plain r²SCAN's. ε∞ is from our DFT code, by perturbation theory on a 3×3×3 mesh, with the cells as VASP had relaxed them. The ions' part of κ is VASP's, with Born charges from a finite field at one k-point. The spectrum is VASP's, of independent electrons on a 3×3×3 mesh, with the empty bands raised by HSE06's shift. Tauc's line is fitted where α is 30,000 to 200,000 per cm, and no gap is given where it ends well below the cells' lowest transitions. The index is at 633 nm, from our DFT code's ε∞, with that spectrum's dispersion.", "check_against_measurements": {"summary": "Against measurements on dense films and bulk glasses of oxides and oxynitrides, this method's mean error, and its root-mean-square error in a change, were: density 1% low and 5% (45 cases); Young's modulus 18% low and 21% (29 cases); index 1% high and 3% (34 cases); dielectric constant κ 3% low and 37% (76 cases); Tauc gap 13% low and 23% (31 cases, and 1 with no value). Over amorphous materials of all sorts, they were 1% high and 2% for 50 bond lengths, and 1% high and 13% for 53 coordination numbers. No formation energy or thermal conductivity was compared. Those cases had ε∞ from VASP's finite field at one k-point, so the index and κ with our DFT code's ε∞ haven't been compared with measurements.", "properties": {"density": {"bar": "met", "least_change_taken_as_resolved": "12%"}, "Young's modulus": {"bar": "missed, with an error in a change of 21% (23% among films), against a bar of 11% and 64% for predicting no change", "least_change_taken_as_resolved": "26%"}, "refractive index": {"bar": "missed, with an error in a change of 4.1% among films, against a bar of 3.5% and 19% for predicting no change", "least_change_taken_as_resolved": "7%"}, "dielectric constant κ": {"bar": "missed, with an error in a change of 37% (45% among films), against a bar of 15% and 90% for predicting no change", "least_change_taken_as_resolved": "57%"}, "mean bond length": {"bar": "missed, with an error in a change of 2.7% among films, against a bar of 2% and 22% for predicting no change", "least_change_taken_as_resolved": "4%"}, "mean coordination number": {"bar": "missed, with an error in a change of 13% (15% among films), against a bar of 10% and 69% for predicting no change", "least_change_taken_as_resolved": "17%"}}}, "atoms_in_the_cell": {"Ge": 4, "In": 10, "O": 63, "Sn": 20}, "density_g_per_cm3": 6.357, "youngs_modulus_gpa": 118.441, "mean_coordination": 5.676, "mean_bond_length_angstrom": 2.076, "formation_energy_ev_per_atom": -1.753, "static_dielectric_constant": 13.817, "refractive_index": 2.098, "tauc_gap_ev": 2.367, "bulk_modulus_gpa": 101.485, "shear_modulus_gpa": 45.363, "electronic_dielectric_constant": 4.177, "hse06_gap_between_levels_at_gamma_ev": 2.052, "failures": [], "structure_from_the_learned_potential": {"cubic_cell_side_angstrom": 10.826, "positions_angstrom": {"Ge": [[8.179, 9.232, 10.771], [2.776, 10.355, 10.445], [4.09, 6.376, 5.435], [0.827, 4.651, 10.575]], "In": [[3.047, 10.536, 5.05], [0.813, 8.298, 5.729], [0.211, 1.162, 10.0], [8.822, 10.546, 7.422], [5.862, 5.473, 7.954], [3.928, 2.293, 9.474], [7.244, 5.158, 4.646], [2.833, 7.863, 2.503], [8.421, 5.961, 0.051], [2.673, 4.483, 2.876]], "O": [[8.166, 1.719, 7.745], [9.927, 5.375, 7.815], [4.742, 3.593, 7.682], [7.08, 2.63, 0.848], [6.405, 0.922, 3.087], [4.196, 6.855, 1.12], [7.017, 10.285, 0.873], [2.32, 7.622, 9.959], [7.591, 10.259, 5.684], [9.477, 8.163, 9.353], [1.062, 9.98, 10.139], [1.706, 9.099, 3.973], [1.132, 3.597, 6.276], [6.567, 5.553, 1.073], [0.411, 6.27, 5.476], [0.598, 0.395, 2.42], [9.926, 1.301, 5.366], [9.195, 2.07, 2.907], [3.003, 5.374, 6.451], [1.479, 6.156, 3.015], [5.796, 1.505, 8.822], [0.214, 3.122, 0.349], [1.254, 7.399, 7.662], [4.374, 6.739, 8.68], [7.767, 10.154, 9.28], [8.594, 4.03, 10.118], [7.481, 6.393, 8.917], [9.734, 9.264, 0.751], [6.164, 3.96, 3.264], [9.981, 7.725, 3.725], [8.899, 10.003, 3.487], [3.681, 3.623, 4.542], [9.056, 1.342, 10.732], [2.244, 4.96, 0.741], [2.364, 1.273, 10.425], [1.824, 4.837, 9.07], [7.459, 7.764, 0.573], [9.319, 4.957, 1.84], [1.036, 8.228, 1.494], [7.755, 7.029, 6.095], [1.716, 1.356, 5.167], [7.312, 4.097, 7.261], [3.38, 9.751, 1.136], [10.728, 0.211, 8.025], [5.129, 8.842, 2.813], [4.008, 6.404, 3.693], [10.612, 6.094, 10.551], [6.984, 2.374, 5.154], [4.021, 3.041, 2.092], [7.217, 7.09, 3.568], [2.123, 9.733, 6.7], [3.927, 7.974, 6.133], [10.73, 2.777, 8.486], [4.643, 4.208, 10.297], [5.026, 1.071, 0.334], [2.549, 1.94, 7.796], [0.76, 3.655, 3.293], [3.765, 9.86, 9.08], [9.664, 8.711, 6.503], [4.62, 1.571, 5.908], [9.163, 4.638, 4.716], [3.913, 0.603, 3.432], [5.575, 5.564, 5.854]], "Sn": [[6.283, 2.265, 7.034], [3.203, 3.208, 6.382], [0.268, 1.817, 3.743], [1.052, 5.416, 7.168], [8.908, 7.114, 7.702], [8.293, 8.448, 4.742], [5.079, 10.638, 1.922], [8.958, 3.581, 8.234], [0.4, 8.091, 10.431], [6.001, 7.256, 1.989], [5.608, 3.861, 1.28], [10.511, 5.544, 3.63], [8.095, 0.924, 4.249], [0.664, 1.664, 6.909], [3.464, 5.953, 10.285], [10.694, 9.382, 2.624], [5.098, 2.29, 3.936], [9.084, 3.046, 1.118], [3.067, 8.326, 7.999], [6.975, 1.018, 10.38]]}}, "structure_relaxed_by_dft": {"cubic_cell_side_angstrom": 10.799, "positions_angstrom": {"Ge": [[8.151, 9.211, 10.75], [2.817, 10.351, 10.434], [4.101, 6.38, 5.393], [0.822, 4.634, 10.543]], "In": [[3.081, 10.508, 5.048], [0.813, 8.295, 5.721], [0.202, 1.128, 10.001], [8.779, 10.502, 7.41], [5.857, 5.479, 7.936], [3.889, 2.323, 9.443], [7.236, 5.098, 4.648], [2.813, 7.841, 2.487], [8.399, 5.95, 0.072], [2.658, 4.455, 2.846]], "O": [[8.126, 1.698, 7.745], [9.913, 5.341, 7.815], [4.713, 3.604, 7.638], [7.041, 2.618, 0.816], [6.398, 0.924, 3.08], [4.199, 6.873, 1.089], [6.995, 10.266, 0.884], [2.323, 7.618, 9.933], [7.531, 10.226, 5.672], [9.46, 8.167, 9.317], [1.102, 9.956, 10.107], [1.694, 9.095, 3.965], [1.126, 3.577, 6.266], [6.543, 5.541, 1.076], [0.341, 6.28, 5.493], [0.578, 0.4, 2.379], [9.897, 1.279, 5.355], [9.163, 2.059, 2.899], [2.98, 5.377, 6.379], [1.513, 6.145, 3.096], [5.752, 1.519, 8.794], [0.215, 3.106, 0.361], [1.276, 7.385, 7.642], [4.364, 6.745, 8.634], [7.702, 10.108, 9.248], [8.585, 4.023, 10.101], [7.465, 6.396, 8.915], [9.724, 9.291, 0.73], [6.148, 3.934, 3.24], [9.925, 7.69, 3.688], [8.874, 9.974, 3.488], [3.666, 3.612, 4.509], [9.019, 1.325, 10.698], [2.229, 4.986, 0.748], [2.355, 1.291, 10.413], [1.837, 4.815, 9.043], [7.46, 7.75, 0.634], [9.293, 4.939, 1.849], [1.008, 8.166, 1.494], [7.724, 7.008, 6.106], [1.714, 1.338, 5.144], [7.299, 4.086, 7.262], [3.374, 9.709, 1.161], [10.686, 0.183, 8.015], [5.157, 8.839, 2.851], [4.072, 6.41, 3.64], [10.586, 6.086, 10.519], [6.978, 2.389, 5.148], [3.993, 3.017, 2.048], [7.189, 7.045, 3.59], [2.13, 9.738, 6.701], [3.944, 7.985, 6.101], [10.716, 2.746, 8.475], [4.637, 4.223, 10.244], [4.981, 1.033, 0.316], [2.552, 1.913, 7.765], [0.757, 3.645, 3.283], [3.815, 9.844, 9.069], [9.635, 8.699, 6.467], [4.611, 1.556, 5.88], [9.155, 4.589, 4.721], [3.893, 0.612, 3.409], [5.568, 5.537, 5.838]], "Sn": [[6.257, 2.272, 7.016], [3.183, 3.199, 6.347], [0.269, 1.807, 3.724], [1.053, 5.404, 7.139], [8.904, 7.083, 7.687], [8.254, 8.415, 4.734], [5.079, 10.604, 1.924], [8.943, 3.546, 8.227], [0.407, 8.084, 10.391], [5.972, 7.227, 2.022], [5.583, 3.854, 1.264], [10.477, 5.538, 3.626], [8.073, 0.919, 4.248], [0.675, 1.624, 6.901], [3.458, 5.959, 10.246], [10.657, 9.355, 2.609], [5.08, 2.28, 3.909], [9.049, 3.028, 1.117], [3.078, 8.333, 7.977], [6.935, 1.0, 10.337]]}}, "run_times": ["r²SCAN response to a field in our DFT code, 4 runs (97 to 102 atoms): 27 to 30 s each on one H100."]}